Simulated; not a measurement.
{"formula": "CrBr3", "space_group": "R-3", "property": "magnetic ground state among collinear orders", "method": {"name": "r²SCAN+U+rVV10 (U = 1 eV on Cr)", "program": "dft", "known_error": "On oxides and halides with a U in our tests, it told rightly whether a magnet has a net moment or is an antiferromagnet in 158 of 184, missed measured ordered moments by 0.3 μB on average, and gave an order to 10 of 11 that really have none. Its competing phases and elements may have used one too. Put on one zero, their energies agreed within 0.13 meV per atom in nine of ten, but about one magnetic run in fifty ended in another state."}, "notes": ["The moments are spins alone, and a site's is that within a sphere whose radius is about 0.4 of its atom's shortest bond.", "In our tests on five chlorides and bromides, the gap in r²SCAN with a U was up to 1.5 eV too narrow."], "caution": "Some of these results are doubtful; see the notes after them.", "structure": {"cell": {"a": 6.34, "c": 18.343}, "sites": [["Cr", "6c", 0, 0, 0.1664], ["Br", "18f", -0.0184, 0.3159, 0.0883]], "relaxed_in": "r²SCAN+U+rVV10 (U = 1 eV on Cr)", "starting_structure": "a measured one from the Crystallography Open Database"}, "values": {"magnetic_order": "ferromagnetic", "kind_of_order_is_decided_in_this_method": true, "net_moment_μB_per_formula_unit": 3.0, "magnetisation_T": 0.33, "site_moments_μB": {"Cr": 2.91, "Br": -0.06}, "list_of_orders": [{"order": "parallel spins", "energy_meV_per_magnetic_atom": 0}, {"order": "spins opposed in none of the Cr–Cr pairs at 3.66 Å, all at 6.11 Å and all at 7.13 Å", "energy_meV_per_magnetic_atom": 1.6}, {"order": "spins opposed in 1/3 of the Cr–Cr pairs at 3.66 Å, none at 6.11 Å and 1/3 at 7.13 Å", "energy_meV_per_magnetic_atom": 8.6}, {"order": "spins opposed in 1/3 of the Cr–Cr pairs at 3.66 Å, none at 6.11 Å and 4/9 at 7.13 Å", "energy_meV_per_magnetic_atom": 8.6}, {"order": "spins opposed in all of the Cr–Cr pairs at 3.66 Å, all at 6.11 Å and 1/3 at 7.13 Å", "energy_meV_per_magnetic_atom": 19.9}]}, "measured": ["The measured magnetic order is ferromagnetic, at 6 K, by neutron diffraction, on a powder (Lis et al., Materials, 2023).", "The measured net moment is 3 μB per formula unit, by SQUID magnetometry, on single crystals (Wang et al., Nature Communications, 2021).", "The measured ordered moment of its Cr atoms is 2.74 μB, extrapolated to 0 K, by neutron diffraction, on a powder (Kozlenko et al., npj Quantum Materials, 2021).", "A real order can be non-collinear, or repeat over a longer distance than any of the few arrangements that are calculated.", "A measured moment includes the orbital part, which a calculation without spin–orbit coupling leaves out.", "An ordered moment that is measured by neutrons includes the orbital part, and in an antiferromagnet is lowered by zero-point fluctuations of the spins, while a calculated one is the spin within a sphere.", "Measured: ordered moment 2.74 μB (rhombohedral layered, for Cr, 6 K, neutron powder diffraction).", "Measured: ordered moment 2.83 μB (rhombohedral BiI3 type, for Cr, polarized neutron diffraction).", "Measured: saturation magnetisation 0.339 T (low temperature, T to 0 K).", "Measured: saturation magnetisation 0.3393 T (0 K).", "Measured: saturation magnetisation 0.339 T (BiI3 type).", "Measured: saturation moment per atom 0.75 μB (layered rhombohedral, magnetization).", "Measured: saturation moment per atom 0.75 μB (extrapolated to 0 K)."], "ground_state": {"method": "r²SCAN+U+rVV10", "program": "dft", "energy_above_hull_meV_per_atom": 0}, "notes_on_the_results": {"notes": ["By their coarse meshes of k-points, the list's energies can be several meV off.", "This is the lowest state found from ten collinear starts. The list's distances and energies, per Cr, are from rougher runs with fewer k-points, on the structure relaxed from parallel spins. With the full k-points, and relaxed only where that promised a gain, the best other state lies 1.6 meV per Cr higher. The list leaves out further states, from +8.8 up."]}}